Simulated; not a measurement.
{"formula": "ZnSiP2", "space_group": "I-42d", "property": "the elastic constants, and the bulk, shear and Young's moduli", "method": {"name": "small strains, starting from the crystal as relaxed in r²SCAN+rVV10", "program": "our DFT code", "run_in": "r²SCAN+rVV10", "as_run": ["Our DFT code strained the relaxed crystal, in r²SCAN+rVV10."], "in_general": "The cell is strained slightly along each independent direction, its atoms are relaxed, and the elastic constants are read from the stresses, in the ground state's own method and magnetic order. The moduli are Hill's means for a dense polycrystal at 0 K. They say how a perfect crystal gives at first, and nothing of when it yields or breaks. Our DFT code, VASP or ABINIT gives the forces and stresses, and our own scripts fit the constants to them. Outside our DFT code they also relax the atoms, and they correct VASP's stress for its cutoff."}, "notes": ["Our DFT code strained the relaxed crystal, in r²SCAN+rVV10."], "values": {"bulk_modulus_in_GPa": 96, "shear_modulus_in_GPa": 60, "Young's_modulus_in_GPa": 149}, "structure": {"cell": {"a": 5.363, "c": 10.442}, "sites": [["Zn", "4a", 0, 0, 0], ["Si", "4b", 0, 0, 0.5], ["P", "8d", 0.2663, 0.25, 0.125]], "relaxed_in": "r²SCAN+rVV10", "starting_structure": "a calculated one from the Open Quantum Materials Database"}, "notes_on_the_results": {"notes": ["Elastic constants in GPa (atoms relaxed under strains of about 1%, x along a and y in the plane of a and b): C₁₁ = 151, C₁₂ = 65.1, C₁₃ = 70.6, C₃₃ = 150, C₄₄ = 77.8, C₆₆ = 75.5.", "A polycrystal, by Hill's mean: bulk modulus 96.1 GPa, shear modulus 59.8 GPa, Young's modulus 149 GPa, Poisson's ratio 0.24."]}, "run_times": {"this_calculation": ["Our DFT code, r²SCAN+rVV10 relaxation in a fixed cell for the elastic constants, 4 runs (8 atoms, 147 k-points, 5 steps): 16 to 48 s each on 16 vCPUs (AMD EPYC), summing to 1.7 min."]}}